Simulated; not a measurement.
{"formula": "BaAgSF", "space_group": "P4/nmm", "property": "surface energy and band edges", "of": {"face": "(1 0 1)", "termination": "S, with AgF at 0.68 Å beneath it as cut"}, "method": {"name": "r²SCAN on a slab, with HSE06 for the band edges that are marked so", "program": "dft", "known_error": "In our tests on ten faces, ionisation energies were on average 0.4 eV off in HSE06 and 0.8 in r²SCAN, and up to 1.1 and 1.7 too low (MgO), and seven faces' affinities 0.3 and 0.4 eV off on average, and up to 0.9 and 1.2; the surface energy is untested."}, "notes": ["The band edges are the crystal's own, and leave out the face's states in the gap.", "The cut breaks 9.2 Ba–S (3.35 Å), 4.6 Ag–S (2.69 Å) and 4.6 Ba–F (2.63 Å) bonds per nm², besides 4.6 Ag–Ag (3.00 Å) contacts, for the two new faces together.", "The slab is bare and stoichiometric. A learned potential (PET-OMat) chose its cut and starting positions, from which r²SCAN relaxed it, with its middle held. A reconstruction may have been missed.", "The remaining notes are on the crystal's structure and ground state.", "r²SCAN puts Cu's and Ag's filled d levels too high, so such a compound's gap is typically 0.6 to 1.1 eV too narrow, and can close."], "structure": {"origin_choice": 2, "cell": {"a": 4.245, "c": 9.37}, "sites": [["Ag", "2a", 0.75, 0.25, 0], ["Ba", "2c", 0.25, 0.25, 0.3339], ["S", "2c", 0.25, 0.25, 0.8239], ["F", "2b", 0.75, 0.25, 0.5]], "relaxed_in": "r²SCAN", "starting_structure": "a calculated one from the Materials Project", "slab": {"atoms": 40, "thickness_A": 19.3, "surface_cell": {"a": 4.24, "b": 10.29, "gamma": 90.0}}}, "values": {"surface_energy_J_per_m2": 0.61, "ionisation_energy_eV": 5.08, "electron_affinity_eV": 3.17, "ionisation_energy_hse06_eV": 5.5, "electron_affinity_hse06_eV": 2.98, "gap_at_face_eV": 1.41, "filled_surface_states_above_valence_top_eV": 0.49, "tensile_surface_stress_averaged_over_directions_N_per_m": 0.2, "outer_atoms_move_out_from_slab_middle_A": {"S": -0.15}}, "ground_state": {"method": "r²SCAN", "program": "dft", "energy_above_hull_meV_per_atom": 0, "magnetic_order": "none"}, "notes_on_the_results": {"notes": ["Another cut of this face gives 0.65 J/m²."]}, "run_times": {"this_property": ["The learned potential PET-OMat, first guess at the structure, which DFT may not use (8 atoms): 9 s on 4 vCPUs (Intel Xeon).", "The learned potential PET-OMat, screening and relaxations of candidate slabs, 3 runs (at most 128 atoms): from 82 s (1 face) to 4.6 min (12 faces) on 16 vCPUs (AMD EPYC), summing to 7.3 min.", "r²SCAN relaxation in a fixed cell, 8 runs (8 k-points, cell with vacuum): from 18 s (24 atoms, 6 steps) to 42 s (48 atoms, 5 steps) on 16 vCPUs (AMD EPYC), summing to 3.4 min.", "r²SCAN single point, 5 runs (cell with vacuum): from 14 s (40 atoms, 15 k-points) to 30 s (48 atoms, 10 k-points) on 16 vCPUs (AMD EPYC), summing to 1.7 min.", "r²SCAN single point, 10 runs: from 7 s (8 atoms, 80 k-points) to 47 s (24 atoms, 10 k-points, cell with vacuum) on 4 vCPUs (AMD EPYC), summing to 4.0 min.", "r²SCAN single point with band energies, 4 runs (bands at 21 k-points, cell with vacuum): from 28 s (40 atoms, 15 k-points) to 53 s (48 atoms, 10 k-points) on 16 vCPUs (AMD EPYC), summing to 2.6 min.", "r²SCAN single point with band energies, 2 runs (8 atoms, bands at 1 k-point): 5 s (75 k-points) and 6 s (64 k-points) on 4 vCPUs (AMD EPYC).", "HSE06 single point, 5 runs: from 13 s (8 atoms, 64 k-points) to 41 s (24 atoms, 6 k-points, cell with vacuum) on 16 vCPUs (AMD EPYC), summing to 2.7 min.", "Together these used 5.0 vCPU-hours.", "These runs were for 4 cuts of its faces together."]}}